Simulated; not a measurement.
{"formula": "CrTaSe5", "space_group": "P2_1/m", "property": "orbital make-up of the electronic states", "method": {"name": "r²SCAN+rVV10, with Löwdin's projections of the states", "program": "our DFT code", "known_error": "In our tests on 61 crystals, our DFT code and VASP agreed within 0.05 eV on a centre and 1 point on a share nine times in ten, but another choice of orbitals often changes a share by 10 to 60% of itself, and typically moves a centre by 0.1 eV, or by 0.3 for an early metal's d and 0.7 for a metal's p."}, "notes": ["Our DFT code projects the states on free atoms' orbitals, made orthogonal by Löwdin's method, and our own script averages over energy, so counts and shares are approximate.", "A shell's centre is the mean energy of the middle 80% of its filled states, over all its element's atoms, and its marks are the means around their 10% and 90% points. Its count includes its share of the bonds, so a formally empty shell has one too.", "Energies are from the Fermi level, and states are counted down to −17 eV. A shell may have gaps between its marks, so its centre is a mean and needn't be a level. Weight in a distant band can pull a mark far out, and the centre too.", "Densities of states are of both spins, and are converged to about 5%, except beside narrow peaks and in dips. Those at the Fermi level are averaged over about 0.1 eV, so beside a steep edge they take in its tail.", "The rest of the states lies in shells that aren't named, such as most elements' outer s, or in no orbital, as between the atoms. Most metals' empty p shells aren't projected on, so their neighbours' counts and shares take in part of that weight.", "These states are calculated without spin–orbit coupling, which would split Se 4p and Ta 5d.", "The remaining notes are on the crystal's structure and ground state.", "Without a U, r²SCAN+rVV10 can turn an insulating sulfide or selenide with moments into a metal, as r²SCAN did GaV₄S₈ in our tests, though most such metals had no gap in HSE06 either.", "r²SCAN+rVV10 can give a metal moments that are too large, or that the real one lacks, and can choose the wrong order."], "caution": "The crystal's structure or ground state is in some doubt; see the notes after the results.", "values": {"filled_shells": {"Cr 3d": {"electrons_per_atom": 4.8, "centre_eV": -2.14, "lower_mark_eV": -4.9, "upper_mark_eV": -0.8}, "Ta 5d": {"electrons_per_atom": 3.8, "centre_eV": null, "lower_mark_eV": null, "upper_mark_eV": -1.4}, "Se 4p": {"electrons_per_atom": 4.3, "centre_eV": -3.52, "lower_mark_eV": -6.1, "upper_mark_eV": -1.2}}, "states_at_the_fermi_level_per_eV_per_atom": 0.19, "mean_states_per_eV_per_atom_in_ranges_from_the_fermi_level": {"−1.5 to 0 eV": 0.48, "−0.3 to 0 eV": 0.22, "0 to 0.3 eV": 0.15, "0 to 1.5 eV": 0.31}, "shares_at_the_fermi_level_percent": {"Se 4p": 55, "Ta 5d": 27, "Cr 3d": 14, "the rest": 4}, "states_at_the_fermi_level_per_eV_per_atom_of_its_element": {"Cr 3d": 0.18, "Ta 5d": 0.35, "Se 4p": 0.14}}, "structure": {"cell": {"a": 9.144, "b": 3.545, "c": 10.444, "beta": 116.87}, "sites": [["Cr", "2e", 0.0747, 0.25, 0.3951], ["Ta", "2e", 0.7639, 0.25, 0.8618], ["Se", "2e", 0.0212, 0.25, 0.1346], ["Se", "2e", 0.1384, 0.25, 0.652], ["Se", "2e", 0.3317, 0.25, 0.0012], ["Se", "2e", 0.4744, 0.25, 0.2584], ["Se", "2e", 0.7193, 0.25, 0.5861]], "relaxed_in": "r²SCAN+rVV10", "starting_structure": "a calculated one, made by putting other elements into a structure from the Materials Project or the Crystallography Open Database and relaxing it with the learned potential PET-OMat"}, "ground_state": {"method": "r²SCAN+rVV10", "program": "our DFT code", "energy_above_hull_meV_per_atom": 0, "magnetic_order": "ferromagnetic", "kind_of_order_is_decided_in_this_method": false}, "notes_on_the_results": {"notes": ["Part of Ta 5d lies far down, among the s bands, which pull its lower mark down to −10.1 eV, and can pull its centre too, which comes out at −3.88 eV, so neither is given as a value.", "Within 1.5 eV of the Fermi level the density of states, per eV and atom and averaged over about 0.1 eV, is highest (0.80) at −1.35 eV. Within 1.5 eV of the Fermi level it is lowest (0.12) at +0.60 eV.", "The remaining notes are on the crystal's structure and ground state.", "The magnetic order is undecided, since the lowest states are too close to rank with confidence."]}, "run_times": {"this_property": ["Our DFT code, r²SCAN+rVV10 single point with density of states (14 atoms, 200 k-points, 1,064-point k-mesh for the density of states, spin-polarised): 2.2 min on 16 vCPUs (AMD EPYC)."]}}